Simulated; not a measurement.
{"series": "Cl at the O vacancy of amorphous HfO₂ in a stack of amorphous HfO₂ on amorphous In₂O₃, by its depth at interface 1, amorphous In₂O₃ under amorphous HfO₂", "what_changes": "its depth, and with it the local bonds and strain, which differ from site to site", "about": "These values are gathered from the members' own records, and the series may have further members that aren't given here. A pair of members is compared in the methods that have both. The methods disagree on it if two put it in opposite orders, each by more than any stated margin, and it's otherwise too close to tell if one is within that margin. Signs are counted likewise. A percentage is null where the mean size is within the margin. Agreement between methods doesn't show that they're right.", "quantities": [{"quantity": "the binding energy against the free atoms or radicals, in eV, with the Fermi level at mid-gap in amorphous In₂O₃", "methods_and_checks": ["Plane-wave PAW DFT, with waves that fade out about a cutoff of 510 eV and end at 561, the one k-point (¼, ¼, ¼) and 0.01 eV of Gaussian smearing. The meta-GGA r²SCAN and the screened hybrid HSE06 each relaxed all the atoms, at a fixed lattice. The learned potential PET-MAD proposed the forms. Each defect is in its lowest held charge, and a group such as OH is whole unless a note says otherwise. A layer's band edges are calculated apart, in the same functional on a k-mesh, and lined up by the potential at its inner atoms. They are the bulk material's, and lack a thin layer's confinement, though a monolayer's are those of the lone sheet. A crystal's have r²SCAN's shift from spin–orbit coupling, which nothing else has, and a glass's lie in the tails of its bands. Against 10 measured activation energies of H₂'s reaction with dangling bonds and of the H's loss, with zero-point terms, HSE06 was 0.35 eV off on average (16% of their size). That missed our marks, but beat predicting no change between like cases. The others' mean misses were: HISS 0.36 eV (17%), r²SCAN 0.39 eV (18%). At the Si and Ge of a channel, its barriers counted from H₂ in the gas were on average 0.33 eV too low (21%), and its energies to free an H atom 0.48 eV too high (18%). Some of the measured barriers count from H₂ dissolved in the oxide, which could move that first error by 0.1 eV (6%) either way. Those are all in Si, SiGe, SiC or SiO₂, and no other material's, passivant's or step's energy was checked. r²SCAN's anharmonic X–H stretches were on average 2.6% from 12 measured ones, some of them on free surfaces. That failed our check, as it did no better between like cases than predicting no change. Against 10 measured levels of dangling bonds at Si and SiC under SiO₂, HSE06 was 0.58 eV off on average (28% of the gap). That failed our check, as it did no better between like cases than predicting no change. On Si its +1/0 levels were on average 0.31 eV too low (28%), and its 0/−1 levels 0.13 eV too high (12%). On SiC those of a C adatom over a second-layer C, which may not be the measured centre, were 2.01 eV too high (62%). Against 46 measured levels of main-group defects in bulk crystals, placed in the middle of such stacks' channels, HSE06 gave a value for 43, and was 0.13 eV off on average (7% of the gap). That missed our marks, but beat predicting no change between like cases. Against 24 measured levels of transition metals placed likewise, HSE06 was 0.18 eV off on average (13% of the gap). That passed our check. Against 9 measured levels in insulators, which are less surely assigned, HSE06 gave a value for 7, and was 0.54 eV off on average (8% of the insulator's calculated gap), mostly too low. That missed our marks, but beat predicting no change between like cases. Against 36 measured valence offsets at insulators, HSE06 was 0.73 eV off on average (36% of their size), mostly too low. That missed our marks, but beat predicting no change between like cases. HSE06's isotropic hyperfine couplings were a median of 22% from 9 measured ones. That missed our marks, but beat predicting no change between like cases."], "members": [{"member": "at a depth of 0.0 Å (O113, which was bonded to three Hf and one In)", "note": "At mid-gap HSE06 has the charge +2 when bare, and +1 with the passivant. With the passivant: In charge +1 the atoms ended in different forms in HSE06 and r²SCAN, so part of their difference is one of structure.", "r²SCAN": 1.49}, {"member": "at a depth of 1.0 Å (O68, which was bonded to three Hf and one In)", "note": "At mid-gap HSE06 has the charge +2 when bare, and +1 with the passivant. With the passivant: In charge +3 and +1 the atoms ended in different forms in HSE06 and r²SCAN, so part of their difference is one of structure. With the passivant: In HSE06's charge +3 the stack has rebonded well beyond the defect, and an atom over 5 Å away has moved by over 1 Å. Its energy and levels include that rearrangement. With the passivant: In HSE06's charge +3 the stack's own anions have bonded to each other (O61–O202), which takes two holes. A level that makes such a bond may be the stack's own, and the search reaches it beside only some defects.", "HSE06": 1.81, "HISS": 2.24, "r²SCAN": 2.26}, {"member": "at a depth of 2.0 Å (O224, which was bonded to three Hf and one In)", "note": "At mid-gap HSE06 has the charge +2 when bare, and +3 with the passivant. Bare: In HSE06's charge +2 the atoms that have moved or rebonded reach nearly or right across the cell, so that form may need its own periodic images. With the passivant: In HSE06's charge +3 the stack has rebonded well beyond the defect, and an atom over 5 Å away has moved by over 1 Å. Its energy and levels include that rearrangement. With the passivant: In HSE06's charge +3 the stack's own anions have bonded to each other (O197–O250), which takes two holes. A level that makes such a bond may be the stack's own, and the search reaches it beside only some defects."}, {"member": "at a depth of 5.4 Å (O219, which was bonded to two Hf)", "note": "At mid-gap HSE06 has the charge +2 when bare, and +1 with the passivant. Bare: In HSE06's charge +2 the atoms that have moved or rebonded reach nearly or right across the cell, so that form may need its own periodic images. Bare: In r²SCAN charge +2 lies 0.83 eV lower, by its relaxation alone, once the defect has moved to a site nearby, which isn't counted here. ", "HSE06": 2.02, "HISS": 2.23, "r²SCAN": 2.54}]}, {"quantity": "the energy that passivation takes up, in eV, with atoms exchanged with their elements and the Fermi level at mid-gap in amorphous In₂O₃", "methods_and_checks": ["Plane-wave PAW DFT, with waves that fade out about a cutoff of 510 eV and end at 561, the one k-point (¼, ¼, ¼) and 0.01 eV of Gaussian smearing. The meta-GGA r²SCAN and the screened hybrid HSE06 each relaxed all the atoms, at a fixed lattice. The learned potential PET-MAD proposed the forms. Each defect is in its lowest held charge, and a group such as OH is whole unless a note says otherwise. A layer's band edges are calculated apart, in the same functional on a k-mesh, and lined up by the potential at its inner atoms. They are the bulk material's, and lack a thin layer's confinement, though a monolayer's are those of the lone sheet. A crystal's have r²SCAN's shift from spin–orbit coupling, which nothing else has, and a glass's lie in the tails of its bands. Against 10 measured activation energies of H₂'s reaction with dangling bonds and of the H's loss, with zero-point terms, HSE06 was 0.35 eV off on average (16% of their size). That missed our marks, but beat predicting no change between like cases. The others' mean misses were: HISS 0.36 eV (17%), r²SCAN 0.39 eV (18%). At the Si and Ge of a channel, its barriers counted from H₂ in the gas were on average 0.33 eV too low (21%), and its energies to free an H atom 0.48 eV too high (18%). Some of the measured barriers count from H₂ dissolved in the oxide, which could move that first error by 0.1 eV (6%) either way. Those are all in Si, SiGe, SiC or SiO₂, and no other material's, passivant's or step's energy was checked. r²SCAN's anharmonic X–H stretches were on average 2.6% from 12 measured ones, some of them on free surfaces. That failed our check, as it did no better between like cases than predicting no change. Against 10 measured levels of dangling bonds at Si and SiC under SiO₂, HSE06 was 0.58 eV off on average (28% of the gap). That failed our check, as it did no better between like cases than predicting no change. On Si its +1/0 levels were on average 0.31 eV too low (28%), and its 0/−1 levels 0.13 eV too high (12%). On SiC those of a C adatom over a second-layer C, which may not be the measured centre, were 2.01 eV too high (62%). Against 46 measured levels of main-group defects in bulk crystals, placed in the middle of such stacks' channels, HSE06 gave a value for 43, and was 0.13 eV off on average (7% of the gap). That missed our marks, but beat predicting no change between like cases. Against 24 measured levels of transition metals placed likewise, HSE06 was 0.18 eV off on average (13% of the gap). That passed our check. Against 9 measured levels in insulators, which are less surely assigned, HSE06 gave a value for 7, and was 0.54 eV off on average (8% of the insulator's calculated gap), mostly too low. That missed our marks, but beat predicting no change between like cases. Against 36 measured valence offsets at insulators, HSE06 was 0.73 eV off on average (36% of their size), mostly too low. That missed our marks, but beat predicting no change between like cases. HSE06's isotropic hyperfine couplings were a median of 22% from 9 measured ones. That missed our marks, but beat predicting no change between like cases."], "members": [{"member": "at a depth of 0.0 Å (O113, which was bonded to three Hf and one In)", "note": "At mid-gap HSE06 has the charge +2 when bare, and +1 with the passivant. With the passivant: In charge +1 the atoms ended in different forms in HSE06 and r²SCAN, so part of their difference is one of structure.", "r²SCAN": -0.2}, {"member": "at a depth of 1.0 Å (O68, which was bonded to three Hf and one In)", "note": "At mid-gap HSE06 has the charge +2 when bare, and +1 with the passivant. With the passivant: In charge +3 and +1 the atoms ended in different forms in HSE06 and r²SCAN, so part of their difference is one of structure. With the passivant: In HSE06's charge +3 the stack has rebonded well beyond the defect, and an atom over 5 Å away has moved by over 1 Å. Its energy and levels include that rearrangement. With the passivant: In HSE06's charge +3 the stack's own anions have bonded to each other (O61–O202), which takes two holes. A level that makes such a bond may be the stack's own, and the search reaches it beside only some defects.", "HSE06": -0.5, "r²SCAN": -0.97}, {"member": "at a depth of 2.0 Å (O224, which was bonded to three Hf and one In)", "note": "At mid-gap HSE06 has the charge +2 when bare, and +3 with the passivant. Bare: In HSE06's charge +2 the atoms that have moved or rebonded reach nearly or right across the cell, so that form may need its own periodic images. With the passivant: In HSE06's charge +3 the stack has rebonded well beyond the defect, and an atom over 5 Å away has moved by over 1 Å. Its energy and levels include that rearrangement. With the passivant: In HSE06's charge +3 the stack's own anions have bonded to each other (O197–O250), which takes two holes. A level that makes such a bond may be the stack's own, and the search reaches it beside only some defects.", "r²SCAN": 0.03}, {"member": "at a depth of 5.4 Å (O219, which was bonded to two Hf)", "note": "At mid-gap HSE06 has the charge +2 when bare, and +1 with the passivant. Bare: In HSE06's charge +2 the atoms that have moved or rebonded reach nearly or right across the cell, so that form may need its own periodic images. Bare: In r²SCAN charge +2 lies 0.83 eV lower, by its relaxation alone, once the defect has moved to a site nearby, which isn't counted here. ", "r²SCAN": -1.25}]}, {"quantity": "the level +3/+1 with the passivant, in eV over the valence edge of amorphous In₂O₃", "methods_and_checks": ["Plane-wave PAW DFT, with waves that fade out about a cutoff of 510 eV and end at 561, the one k-point (¼, ¼, ¼) and 0.01 eV of Gaussian smearing. The meta-GGA r²SCAN and the screened hybrid HSE06 each relaxed all the atoms, at a fixed lattice. The learned potential PET-MAD proposed the forms. Each defect is in its lowest held charge, and a group such as OH is whole unless a note says otherwise. A layer's band edges are calculated apart, in the same functional on a k-mesh, and lined up by the potential at its inner atoms. They are the bulk material's, and lack a thin layer's confinement, though a monolayer's are those of the lone sheet. A crystal's have r²SCAN's shift from spin–orbit coupling, which nothing else has, and a glass's lie in the tails of its bands. Against 10 measured activation energies of H₂'s reaction with dangling bonds and of the H's loss, with zero-point terms, HSE06 was 0.35 eV off on average (16% of their size). That missed our marks, but beat predicting no change between like cases. The others' mean misses were: HISS 0.36 eV (17%), r²SCAN 0.39 eV (18%). At the Si and Ge of a channel, its barriers counted from H₂ in the gas were on average 0.33 eV too low (21%), and its energies to free an H atom 0.48 eV too high (18%). Some of the measured barriers count from H₂ dissolved in the oxide, which could move that first error by 0.1 eV (6%) either way. Those are all in Si, SiGe, SiC or SiO₂, and no other material's, passivant's or step's energy was checked. r²SCAN's anharmonic X–H stretches were on average 2.6% from 12 measured ones, some of them on free surfaces. That failed our check, as it did no better between like cases than predicting no change. Against 10 measured levels of dangling bonds at Si and SiC under SiO₂, HSE06 was 0.58 eV off on average (28% of the gap). That failed our check, as it did no better between like cases than predicting no change. On Si its +1/0 levels were on average 0.31 eV too low (28%), and its 0/−1 levels 0.13 eV too high (12%). On SiC those of a C adatom over a second-layer C, which may not be the measured centre, were 2.01 eV too high (62%). Against 46 measured levels of main-group defects in bulk crystals, placed in the middle of such stacks' channels, HSE06 gave a value for 43, and was 0.13 eV off on average (7% of the gap). That missed our marks, but beat predicting no change between like cases. Against 24 measured levels of transition metals placed likewise, HSE06 was 0.18 eV off on average (13% of the gap). That passed our check. Against 9 measured levels in insulators, which are less surely assigned, HSE06 gave a value for 7, and was 0.54 eV off on average (8% of the insulator's calculated gap), mostly too low. That missed our marks, but beat predicting no change between like cases. Against 36 measured valence offsets at insulators, HSE06 was 0.73 eV off on average (36% of their size), mostly too low. That missed our marks, but beat predicting no change between like cases. HSE06's isotropic hyperfine couplings were a median of 22% from 9 measured ones. That missed our marks, but beat predicting no change between like cases."], "members": [{"member": "at a depth of 1.0 Å (O68, which was bonded to three Hf and one In)", "note": "With the passivant: In charge +3 and +1 the atoms ended in different forms in HSE06 and r²SCAN, so part of their difference is one of structure. With the passivant: In HSE06's charge +3 the stack has rebonded well beyond the defect, and an atom over 5 Å away has moved by over 1 Å. Its energy and levels include that rearrangement. With the passivant: In HSE06's charge +3 the stack's own anions have bonded to each other (O61–O202), which takes two holes. A level that makes such a bond may be the stack's own, and the search reaches it beside only some defects.", "HSE06": 0.97, "HISS": 1.41, "TASK": 0.07, "r²SCAN": 0.1}, {"member": "at a depth of 2.0 Å (O224, which was bonded to three Hf and one In)", "note": "With the passivant: In HSE06's charge +3 the stack has rebonded well beyond the defect, and an atom over 5 Å away has moved by over 1 Å. Its energy and levels include that rearrangement. With the passivant: In HSE06's charge +3 the stack's own anions have bonded to each other (O197–O250), which takes two holes. A level that makes such a bond may be the stack's own, and the search reaches it beside only some defects.", "HSE06": 1.45, "HISS": 1.93, "TASK": 0.56, "r²SCAN": 0.6}], "agreement": {"margin": 0.05, "HISS against HSE06": {"on_each_member's_sign": {"agree": 2, "disagree": 0}, "on_each_pair's_order": {"agree": 1, "disagree": 0}, "mean_difference": 0.46, "mean_absolute_difference_as_percent_of_the_mean_size": 38.0, "mean_absolute_difference_in_changes_between_members_as_percent_of_their_mean_size": 8.3}, "TASK against HSE06": {"on_each_member's_sign": {"agree": 2, "disagree": 0}, "on_each_pair's_order": {"agree": 1, "disagree": 0}, "mean_difference": -0.895, "mean_absolute_difference_as_percent_of_the_mean_size": 74.0, "mean_absolute_difference_in_changes_between_members_as_percent_of_their_mean_size": 2.1}, "r²SCAN against HSE06": {"on_each_member's_sign": {"agree": 2, "disagree": 0}, "on_each_pair's_order": {"agree": 1, "disagree": 0}, "mean_difference": -0.86, "mean_absolute_difference_as_percent_of_the_mean_size": 71.1, "mean_absolute_difference_in_changes_between_members_as_percent_of_their_mean_size": 4.2}}}]}